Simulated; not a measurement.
{"formula": "V6Mo5Ir", "space_group": "Immm", "property": "relaxed structure and formation energy", "method": {"name": "r²SCAN", "program": "dft", "known_error": "On alloys and other crystals with few anions or none in our tests, it missed measured formation enthalpies by 0.05 eV per atom and volumes by 1.5% on average. Its competing phases and elements may have used any of our builds. Put on one zero, their energies agreed within 0.13 meV per atom in nine of ten, but about one magnetic run in fifty ended in another state."}, "notes": ["A learned potential took the relaxation's first steps, and DFT finished it. No distortion of lower symmetry was looked for, except any that an order of spins or orbitals brings, so the crystal may be unstable against one.", "The values with spin–orbit coupling rest on a further run, with no atom moved. All the others leave it out.", "The hull is built from a list of measured and predicted phases of these elements, in the same method. Most of those were relaxed by a learned potential and then loosely by DFT, which in a few left the potential's cell as it was.", "In our tests the cohesive energies of 22 transition metals missed by 0.4 eV per atom on average, and a compound carries its elements' errors in proportion.", "The states at the Fermi level are averaged over about 0.1 eV.", "A label such as V1 counts that element's sites, in the structure's order.", "The formation energy is relative to bcc V, bcc Mo and fcc Ir.", "Our list of phases has no other structure of this formula, so none was compared."], "structure": {"cell": {"a": 4.312, "b": 6.086, "c": 12.935}, "sites": [["V", "4g", 0, 0.247, 0], ["V", "8l", 0, 0.2513, 0.3329], ["Mo", "2b", 0, 0.5, 0.5], ["Mo", "4i", 0, 0, 0.1671], ["Mo", "4j", 0.5, 0, 0.3359], ["Ir", "2c", 0.5, 0.5, 0]], "relaxed_in": "r²SCAN", "before_relaxation": {"source": "a calculated one from the Alexandria database", "space_group": "Immm", "cell": {"a": 4.329, "b": 6.12, "c": 13.044}, "sites": [["V", "4g", 0, 0.2463, 0], ["V", "8l", 0, 0.2515, 0.3327], ["Mo", "2b", 0, 0.5, 0.5], ["Mo", "4i", 0, 0, 0.1674], ["Mo", "4j", 0.5, 0, 0.336], ["Ir", "2c", 0.5, 0.5, 0]]}}, "values": {"formation_energy_eV_per_atom": -0.271, "energy_above_hull_meV_per_atom": 7, "cohesive_energy_eV_per_atom": 5.55, "band_gap_eV": 0.0, "states_at_fermi_level_per_eV_per_atom": 0.51, "unenhanced_sommerfeld_coefficient_mJ_per_K2_per_mol_of_atoms": 1.2, "density_g_per_cm3": 9.56, "volume_Å3_per_atom": 14.15, "magnetic_order": "none", "formation_energy_with_spin_orbit_eV_per_atom": -0.272, "band_gap_with_spin_orbit_eV": 0.0, "states_at_fermi_level_with_spin_orbit_per_eV_per_atom": 0.51, "dimensions_of_bonding": 3, "is_polar": false, "nearest_neighbours_Å": {"V–Mo": 2.62, "V–Ir": 2.65}, "neighbours": {"V1": "6 Mo (2 at 2.62 and 4 at 2.63 Å), 2 Ir at 2.65 Å and 6 V (1 at 3.01, 4 at 3.05 and 1 at 3.08 Å)", "V2": "7 Mo (3 at 2.63, 3 at 2.64 and 1 at 2.66 Å), 1 Ir at 2.65 Å and 6 V at 3.03 to 3.06 Å", "Mo1": "8 V (4 at 2.63 and 4 at 2.64 Å), 2 Ir at 3.04 Å and 4 Mo at 3.05 Å", "Mo2": "8 V at 2.63 Å and 6 Mo (2 at 3.04, 2 at 3.05 and 2 at 3.07 Å)", "Mo3": "8 V (2 at 2.62, 4 at 2.64 and 2 at 2.66 Å), 2 Ir at 3.03 Å and 4 Mo (2 at 3.04 and 2 at 3.07 Å)", "Ir": "8 V at 2.65 Å and 6 Mo (4 at 3.03 and 2 at 3.04 Å)"}, "lowest_mixture_of_other_formulas": [{"formula": "V2Mo3", "space_group": "R-3m", "share_of_atoms": 0.417, "formation_energy_eV_per_atom": -0.137, "structure_is_from": "Alexandria"}, {"formula": "V3Ir", "space_group": "Pm-3n", "share_of_atoms": 0.333, "formation_energy_eV_per_atom": -0.563, "structure_is_from": "the Materials Project"}, {"formula": "VMo2", "space_group": "I4/mmm", "share_of_atoms": 0.25, "formation_energy_eV_per_atom": -0.131, "structure_is_from": "Alexandria"}], "energy_above_that_mixture_meV_per_atom": 7}, "notes_on_the_results": {"notes": ["The relaxed crystal is itself among the listed phases, one from Alexandria.", "No lower state came from starting with parallel or opposed spins."]}, "run_times": {"relaxation_and_ground_state": ["The learned potential PET-OMat, first guess at the structure, which DFT may not use (12 atoms): 8 s on 4 vCPUs (AMD EPYC).", "r²SCAN single point, 7 runs (12 atoms): from 11 s (192 k-points, light settings) to 33 s (192 k-points, spin-polarised, light settings) on 4 vCPUs (AMD EPYC), summing to 2.5 min.", "r²SCAN single point, 3 runs: from 10 s (12 atoms, 192 k-points, spin-polarised, light settings) to 17 s (24 atoms, 96 k-points, spin-polarised, light settings) on 16 vCPUs (AMD EPYC), summing to 40 s.", "r²SCAN relaxation, 2 runs (12 atoms): 12 s (240 k-points, 5 steps) and 14 s (540 k-points, 4 steps) on 16 vCPUs (AMD EPYC).", "r²SCAN single point with band energies (12 atoms, 243 k-points, bands at 220 k-points): 11 s on 16 vCPUs (AMD EPYC).", "r²SCAN single point with density of states (12 atoms, 135 k-points, 1,080-point k-mesh for the density of states): 13 s on 16 vCPUs (AMD EPYC).", "r²SCAN+SOC single point with density of states (12 atoms, 135 k-points, 1,080-point k-mesh for the density of states): 35 s on 16 vCPUs (AMD EPYC).", "Together these used 44 vCPU-minutes."]}}